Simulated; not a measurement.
{"formula": "Bi2Se3", "space_group": "C2/m", "property": "phonon spectrum", "method": {"name": "harmonic phonons by finite displacements in r²SCAN+rVV10", "program": "Our DFT code for the forces and phonopy 4.13 for the interpolation, with our own scripts for the force constants and sums", "known_error": "In our tests of r²SCAN, 11 of 136 crystals with a measured structure had an imaginary mode, and in 7 crystals whose lowest mode was at 20i to 73i cm⁻¹, VASP's lay within 9 cm⁻¹ of it."}, "notes": ["The force constants are from frozen waves at 6 distinct wavevectors, on a superlattice that is at least 8 Å across.", "The LO–TO splitting is from Born charges and ε∞ found by perturbation theory in our DFT code with r²SCAN.", "The zone's boundary is listed only where a wave doubles the cell.", "The dispersion's lines are in the reciprocal axes of the conventional cell, and run from Γ up to the wave that doubles the primitive cell. A point with * is interpolated, which is least sure for the lowest branches, and can make a real mode imaginary. At ζ = 0 the longitudinal modes have their shift for that direction. On a superlattice under 10 Å across, a low mode with * can be off by half or more, as one was in our test of HfVGe.", "A negative frequency is an imaginary one.", "Wavevectors q are in the reciprocal axes of the conventional cell.", "The vibrations are calculated without spin–orbit coupling, which can shift them with such heavy atoms.", "The remaining notes are on the crystal's structure and ground state.", "The ground state's two gaps alone don't show whether spin–orbit coupling has inverted the bands.", "Without spin–orbit coupling, the gap in r²SCAN+rVV10 of a compound of Pb, Bi or Po can be far wider than the real one, as it is in PbTe and Bi₂Te₃.", "With spin–orbit coupling a gap in r²SCAN+rVV10 is usually too narrow, unless the bands are inverted, so it needn't be nearer the real one than the gap without."], "caution": "Some of these results are doubtful; see the notes after them.", "values": {"has_imaginary_modes": true, "most_imaginary_frequency_cm-1": -14, "most_imaginary_at": "q = (1, 0, 1/2)", "highest_frequency_cm-1": 194, "optical_frequencies_at_gamma_cm-1": [30, 31, 33, 36, 41, 45, 61, 68, 77, 82, 85, 97, 109, 113, 120, 129, 130, 136, 139, 152, 160, 164, 169, 173, 177, 189, 191], "frequencies_at_zone_boundary_cm-1": {"q = (1, 0, 1/2)": [-14, 20, 27, 33, 36, 36, 43, 49, 54, 63, 64, 77, 78, 87, 99, 104, 112, 127, 128, 130, 138, 140, 148, 161, 170, 171, 179, 184, 190, 191], "q = (1, 0, 0)": [-8, 27, 29, 33, 38, 41, 42, 47, 53, 65, 66, 73, 87, 93, 94, 107, 112, 122, 130, 134, 140, 140, 151, 161, 170, 170, 181, 183, 189, 190], "q = (0, 0, 1/2)": [14, 17, 24, 28, 31, 33, 35, 41, 43, 68, 73, 76, 79, 90, 94, 111, 113, 126, 126, 127, 138, 140, 160, 160, 164, 173, 174, 175, 191, 191], "q = (1/2, 1/2, 0)": [36, 38, 44, 45, 50, 52, 58, 59, 68, 69, 73, 82, 84, 95, 105, 108, 117, 121, 133, 139, 142, 143, 151, 157, 158, 164, 171, 172, 178, 178], "q = (1/2, 1/2, 1/2)": [37, 39, 43, 45, 50, 52, 58, 60, 65, 70, 76, 80, 85, 95, 100, 111, 119, 120, 136, 138, 140, 143, 153, 154, 159, 163, 171, 172, 178, 178]}, "dispersion_cm-1": {"(ζ, 0, 0)": {"ζ = 0": [0, 0, 0, 30, 31, 33, 36, 42, 45, 68, 74, 77, 82, 89, 97, 109, 113, 129, 130, 135, 136, 139, 158, 160, 164, 173, 177, 186, 189, 191], "ζ = 1/2*": [10, 17, 24, 28, 33, 36, 41, 43, 46, 66, 73, 75, 87, 88, 96, 108, 113, 125, 130, 134, 138, 140, 154, 161, 167, 171, 179, 186, 187, 191], "ζ = 1": [-8, 27, 29, 33, 38, 41, 42, 47, 53, 65, 66, 73, 87, 93, 94, 107, 112, 122, 130, 134, 140, 140, 151, 161, 170, 170, 181, 183, 189, 190]}, "(0, ζ, 0)": {"ζ = 0": [0, 0, 0, 30, 31, 33, 40, 41, 45, 61, 68, 77, 85, 97, 109, 113, 120, 124, 130, 133, 136, 152, 160, 164, 169, 173, 174, 177, 189, 191], "ζ = 1/2*": [36, 39, 43, 44, 50, 53, 57, 59, 69, 70, 73, 82, 83, 97, 104, 108, 119, 120, 136, 140, 140, 144, 151, 155, 158, 165, 169, 172, 178, 178], "ζ = 1": [-8, 27, 29, 33, 38, 41, 42, 47, 53, 65, 66, 73, 87, 93, 94, 107, 112, 122, 130, 134, 140, 140, 151, 161, 170, 170, 181, 183, 189, 190]}, "(0, 0, ζ)": {"ζ = 0": [0, 0, 0, 30, 31, 33, 36, 42, 45, 61, 68, 77, 82, 85, 97, 109, 113, 127, 129, 130, 136, 139, 158, 160, 164, 172, 174, 177, 191, 192], "ζ = 1/4*": [10, 12, 16, 29, 32, 32, 36, 42, 44, 66, 68, 76, 83, 86, 96, 110, 113, 127, 127, 128, 137, 140, 158, 160, 164, 172, 174, 176, 191, 192], "ζ = 1/2": [14, 17, 24, 28, 31, 33, 35, 41, 43, 68, 73, 76, 79, 90, 94, 111, 113, 126, 126, 127, 138, 140, 160, 160, 164, 173, 174, 175, 191, 191]}}, "density_of_states": {"bin_width_cm-1": 10, "percent_of_modes": [0, 1, 3, 8, 8, 7, 6, 7, 3, 4, 4, 4, 6, 8, 6, 6, 6, 10, 3, 1], "percent_imaginary": 0.1}, "mean_frequency_cm-1": null, "zero_point_energy_meV_per_atom": null, "vibrational_entropy_J_per_K_mol_atoms": null, "isochoric_heat_capacity_J_per_K_mol_atoms": null}, "measured": ["Measured on Bi2Se3 (R-3m): highest zone-centre phonon 180 cm⁻¹ (bulk A1g(2) mode, cooled in He-flow cryostat, Raman scattering).", "Measured on Bi2Se3 (rhombohedral alpha, R-3m): highest zone-centre phonon 172 cm⁻¹ (single crystal, Raman spectroscopy).", "Measured on Bi2Se3 (rhombohedral, R-3m): highest zone-centre phonon 174 cm⁻¹ (Raman spectroscopy)."], "structure": {"cell": {"a": 14.923, "b": 4.044, "c": 9.557, "beta": 93.8}, "sites": [["Bi", "4i", 0.0217, 0, 0.2916], ["Bi", "4i", 0.2331, 0, 0.6989], ["Se", "4i", 0.1705, 0, 0.1391], ["Se", "4i", 0.3597, 0, 0.5049], ["Se", "4i", 0.4323, 0, 0.1439]], "relaxed_in": "r²SCAN+rVV10", "starting_structure": "a calculated one from the Materials Cloud three-dimensional crystals database, as copied in the data set Massive Atomic Diversity"}, "ground_state": {"method": "r²SCAN+rVV10", "program": "our DFT code", "energy_above_hull_meV_per_atom": 62, "magnetic_order": "none"}, "notes_on_the_results": {"notes": ["There are imaginary modes at 2 of the 6 wavevectors that were calculated. The lowest calculated mode is 14i cm⁻¹ at q = (1, 0, 1/2). It has 71% of its kinetic energy on Bi and 29% on Se, and moves the atoms mostly along b. Bi moves furthest. So the crystal would probably distort at 0 K, unless zero-point motion prevents it. Heat can make such a structure stable, which harmonic phonons can't show.", "The optical frequencies at Γ are without the shift of the longitudinal modes, which takes none above the highest.", "The sums over the modes don't count as values, since they need every mode to be real. With every imaginary mode taken as a real one of the same size, the sums over the zone give a mean frequency of 105 cm⁻¹, a zero-point energy of 19.5 meV per atom, and at 298 K an entropy of 46.2 and a heat capacity of 24.3 J/(K·mol of atoms).", "The remaining notes are on the crystal's structure and ground state.", "The crystal lies 62 meV per atom above another structure of this formula, a measured one (COD 9011965) in space group R-3m."]}, "run_times": {"this_property": ["Our DFT code, r²SCAN+rVV10 single point, 83 runs: from 18 s (10 atoms, 240 k-points) to 89 s (20 atoms, 120 k-points) on 16 vCPUs (AMD EPYC), summing to 82 min.", "Our DFT code, r²SCAN DFPT permittivity and Born charges with their ground state (10 atoms, 144 k-points, further k-points of its own for the field's response): 2.1 min on 16 vCPUs (AMD EPYC).", "phonopy, phonon spectrum and thermal properties from given force constants (10 atoms): 4 s on 4 vCPUs (AMD EPYC).", "phonopy, phonon density of states from given force constants (10 atoms): 2 s on 4 vCPUs (AMD EPYC).", "phonopy, phonon dispersion from given force constants (10 atoms): 2 s on 4 vCPUs (AMD EPYC).", "Together these used 22 vCPU-hours."]}}